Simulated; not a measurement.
{"formula": "Mn2Au4Zn3", "space_group": "C2/m", "property": "magnetic ground state among collinear orders", "method": {"name": "r²SCAN", "program": "dft", "known_error": "On metals of V to Ni other than oxides and halides in our tests, it told rightly whether a magnet has a net moment or is an antiferromagnet in 82 of 96, made strong magnets' net moments 14% too large on average, and gave moments to 13 of 22 that have no magnetic order. Its competing phases and elements may have used any of our builds. Put on one zero, their energies agreed within 0.13 meV per atom in nine of ten, but about one magnetic run in fifty ended in another state."}, "notes": ["The moments are spins alone, and a site's is that within a sphere whose radius is about 0.4 of its atom's shortest bond.", "A label such as Au1 counts that element's sites, in the structure's order.", "The values with spin–orbit coupling rest on a further run, with no atom moved and the spins started along c. All the others leave it out.", "Plain r²SCAN's moments in the antiferromagnetic metals that we tested were about right where the measured ones are large, but 1 to 2 μB too high where those are about 2 μB or less. Plain r²SCAN also gives moments, small or large, to many metals that have no magnetic order."], "caution": "Some of these results are doubtful; see the notes after them.", "values": {"magnetic_order": "antiferromagnetic", "kind_of_order_is_decided_in_this_method": false, "net_moment_μB_per_formula_unit": 0.0, "site_moments_μB": {"Mn": [4.16, -4.16], "Au1": [0.05, -0.05], "Au2": [0.05, -0.05]}, "with_spin_orbit": {"sizes_of_spin_moments_μB": {"Mn": 4.15}}, "without_it_on_the_same_k_points": {"sizes_of_spin_moments_μB": {"Mn": 4.16}}, "list_of_orders": [{"order": "the ground state's order (spins opposed in none of the Mn–Mn pairs at 4.14 Å, none at 4.27 Å and all at 4.92 Å)", "energy_meV_per_magnetic_atom": -9.0}, {"order": "parallel spins", "energy_meV_per_magnetic_atom": 0}, {"order": "spins opposed in none of the Mn–Mn pairs at 4.14 Å, all at 4.27 Å and none at 4.92 Å", "energy_meV_per_magnetic_atom": 0.2}, {"order": "spins opposed in none of the Mn–Mn pairs at 4.14 Å, all at 4.27 Å and all at 4.92 Å", "energy_meV_per_magnetic_atom": 6.0}, {"order": "spins opposed in all of the Mn–Mn pairs at 4.14 Å, all at 4.27 Å and none at 4.92 Å", "energy_meV_per_magnetic_atom": 15.4}]}, "structure": {"cell": {"a": 8.537, "b": 4.094, "c": 8.427, "beta": 103.94}, "sites": [["Mn", "4i", 0.3158, 0, 0.7778], ["Au", "4i", 0.0289, 0, 0.3389], ["Au", "4i", 0.3476, 0, 0.1114], ["Zn", "2a", 0, 0, 0], ["Zn", "4i", 0.3441, 0, 0.44]], "relaxed_in": "r²SCAN", "starting_structure": "a calculated one from the Alexandria database"}, "ground_state": {"method": "r²SCAN", "program": "dft", "energy_above_hull_meV_per_atom": 36}, "notes_on_the_results": {"notes": ["By their coarse meshes of k-points, the list's energies can be several meV off.", "The crystal's relaxation began in space group P-1 with 9 atoms in the primitive cell, and ended within 0.03 Å of the higher symmetry of space group C2/m.", "The magnetic order is undecided, since the lowest states are too close to rank with confidence. One of them has a net moment of 8.6 μB per formula unit, and the values are for another. Spins are parallel out to 4.73 Å, and opposed in all of the Mn–Mn pairs at 4.98 Å and in none at 5.92 Å. The spins form (001) layers 3.6 to 4.5 Å apart, two up and two down.", "This is the lowest state found from 16 collinear starts. The list's distances and energies, per Mn, are from rougher runs with fewer k-points, on the structure relaxed from parallel spins. With the two compared states relaxed and with the full k-points, this state lies 3.8 meV per Mn below parallel spins. The list leaves out further states, from +19.8 up."]}}